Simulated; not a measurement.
{"formula": "V6Mo5Ir", "space_group": "Immm", "property": "optical response and colour of a metal", "method": {"name": "r²SCAN", "program": "dft", "known_error": "In our tests on 21 metals, its reflectance near 633 nm missed the measured one by 4 percentage points in the median, but by 19 to 28 in copper, TiN and AuAl₂, and in an earlier test by 38 in VN."}, "notes": ["The spectrum is that of independent particles, without local fields or spin–orbit coupling. The free electrons' damping isn't calculated, but taken as 0.1 eV. The transitions between bands are smeared by 0.1 eV, and their lifetimes, which would smooth peaks and dips, are left out.", "A reflectance is a flat surface's at normal incidence, and the colour is that of its mirror reflection in daylight. They and ε are means over polarisations. The film is free-standing and has that mean ε, and the sunlight is AM1.5G. The sphere is far smaller than the wavelength, and a value for a range is a mean over photon energy. The dip is the lowest clear local minimum from 390 to 750 nm, and its place is only rough.", "The lowest plasmon is taken as the first energy at which ε₁ rises through zero with an ε₂ under 2, or under 5 if that zero is sharp. The strongest peak of energy loss can lie far higher. Over 8 eV ε₁ often grazes zero, so the plasmon can be many eV wide, and another zero could have counted. Its energy hasn't been tested against measurement."], "structure": {"cell": {"a": 4.312, "b": 6.086, "c": 12.935}, "sites": [["V", "4g", 0, 0.247, 0], ["V", "8l", 0, 0.2513, 0.3329], ["Mo", "2b", 0, 0.5, 0.5], ["Mo", "4i", 0, 0, 0.1671], ["Mo", "4j", 0.5, 0, 0.3359], ["Ir", "2c", 0.5, 0.5, 0]], "relaxed_in": "r²SCAN", "starting_structure": "a calculated one from the Alexandria database"}, "values": {"unscreened_plasma_energy_of_free_electrons_eV": 5.77, "least_unscreened_plasma_energy_over_polarisations_eV": 5.54, "polarisation_of_plasmon_and_onset": "none, as they are those of the mean ε", "lowest_plasmon_eV": 11.3, "interband_onset_eV": null, "reflectance_percent": {"450 nm": 57, "550 nm": 59, "633 nm": 62, "650 nm": 62}, "permittivity_at_633_nm": {"ε1": -2.7, "ε2": 31}, "dip_in_reflectance": {"wavelength_nm": 470, "reflectance_percent": 56}, "interband_ε2": {"0.5 eV": 104, "0.75 eV": 52, "1 eV": 47, "1.25 eV": 41, "1.5 eV": 34, "2 eV": 30, "3 eV": 25, "5 eV": 13}, "plasmonic_quality_−ε1/ε2_at_633_nm": 0.09, "colour_CIELAB": {"L*": 81, "a*": 2, "b*": 3, "C*": 3}, "sunlight_absorbed_by_an_opaque_piece_percent": 34, "daylight_through_a_10_nm_film_percent": 15, "width_of_hyperbolic_range_eV": 0.0, "absorption_of_a_small_sphere_in_water_um2_per_um3": {"400 to 700 nm": 9.6, "700 to 1350 nm": 3.6}, "mean_interband_ε2_from_800_to_2500_nm": 50}, "ground_state": {"method": "r²SCAN", "program": "dft", "energy_above_hull_meV_per_atom": 7, "magnetic_order": "none"}, "notes_on_the_results": {"notes": ["The free electrons' plasma energy is 5.77 eV (5.8 along a, 6.0 along b and 5.5 along c). The mean ε₁ first rises through zero at 2.40 eV, but with an ε₂ of 25 that is too damped to count as a plasmon. The lowest zero that is sharp, or has little loss, is the plasmon at 11.30 eV.", "The mean ε₂ of the transitions between bands is already over 1 at 0.3 eV, the lowest energy that is looked at, so no onset is given. A clear window, in which it stays under 1 just above the plasmon, is looked for only where the plasmon lies under 5 eV.", "At 633 nm, depending on the polarisation, it reflects 61% along a, 64% along b and 62% along c, a contrast of 3 points.", "The absorption of a small sphere of it in water has no strong, clear peak between 0.5 and 5 eV, but rises to 32 μm² per μm³ by 5 eV. The sphere's plasmon needs ε₁ near −3.5 and a small ε₂.", "From 2.33 eV to 2.50 eV, ε₁ is negative for one polarisation and positive for another, and that is the widest of several such stretches. But to count as hyperbolic it has to be larger in size than ε₂ in both, and no such range is 0.05 eV wide. Within that stretch it comes nearest at 2.41 eV, where ε is 0.76 + 25i along a, −0.81 + 25i along b and 0.43 + 26i along c."]}, "run_times": {"this_property": ["r²SCAN single point with independent-particle optics (12 atoms, 360 k-points, 180-point k-mesh for the optics, 197 bands, k·p interpolation between the k-points): 2.7 min on 4 vCPUs (AMD EPYC)."]}}